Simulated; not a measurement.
{"formula": "HfTaMn2Ir2Al2", "space_group": "P-4m2", "property": "Mössbauer parameters", "of": {"nucleus": "193Ir"}, "method": {"name": "r²SCAN", "program": "dft", "known_error": "These runs use the DFT code's usual PAW data, as the ground state did."}, "notes": ["The hyperfine field rests on the calculated magnetic order, leaves out its orbital and dipolar parts, which can be as large, and isn't given as a value. It has hardly been tested at this nucleus, and may be several times off.", "Spin–orbit coupling is left out, which can move the gradients at and beside Hf, Ta and Ir. In our tests it moved some heavy elements' by next to nothing, and Bi's in Bi₂Se₃ by over half.", "The gradients are those of the magnetic state, whose order, uneven filling of the orbitals or slight distortion can give a site a gradient or an asymmetry that the structure's symmetry forbids.", "The remaining notes are on the crystal's structure and ground state.", "r²SCAN can give a metal moments that are too large, or that the real one lacks, and can choose the wrong order."], "caution": "The crystal's structure or ground state is in some doubt; see the notes after the results.", "values": {"sites": {"Ir": {"isomer_shift_mm_per_s": 0.98, "quadrupole_splitting_mm_per_s": 0.21, "Vzz_1e21_V_per_m2": 1.31, "asymmetry": 0.56, "Vzz_axis": "at right angles to c", "contact_hyperfine_field_T": null}}}, "structure": {"cell": {"a": 4.418, "c": 6.269}, "sites": [["Hf", "1a", 0, 0, 0], ["Ta", "1c", 0.5, 0.5, 0.5], ["Mn", "2g", 0, 0.5, 0.2566], ["Ir", "2g", 0, 0.5, 0.7423], ["Al", "1b", 0.5, 0.5, 0], ["Al", "1d", 0, 0, 0.5]], "relaxed_in": "r²SCAN", "starting_structure": "a calculated one from the Open Quantum Materials Database"}, "ground_state": {"method": "r²SCAN", "program": "dft", "energy_above_hull_meV_per_atom": 64, "magnetic_order": "antiferromagnetic"}, "notes_on_the_results": {"notes": ["The parameters are for atoms at rest. Velocities are for the γ ray of 73 keV. The splitting has the sign of eQVzz, for the ground level's tabulated quadrupole moment Q of +751 mb (Stone, IAEA, INDC(NDS)-0833, 2021).", "At Ir the calculation gives a contact hyperfine field of size 7.5 T.", "By Löwdin's projections in the DFT code, Ir's d orbitals hold 7.99 electrons, and dxy + dx²−y² − (dxz + dyz)/2 − dz² is +0.04, with z along the axis of Vzz. These counts move charge from anions to cations, so they compare only between sites with like neighbours, and to about 0.03 electron. A positive imbalance makes Vzz more positive, but uneven p orbitals, which aren't counted, often outweigh it.", "The isomer shift is against Ir metal, from the density at the nucleus by a straight line that is fitted to the measured shifts of 7 sites. So few sites make the known error itself unsure, and five of them are complex ions, which we calculated in salts of our own choice.", "The remaining notes are on the crystal's structure and ground state.", "In its magnetic order, a distortion strains the crystal by up to 0.4%, which is averaged out in the structure that is given."]}, "run_times": {"this_property": ["r²SCAN single point with electric field gradients (16 atoms, 700 k-points, spin-polarised): 1.8 min on 16 vCPUs (Intel Xeon).", "r²SCAN single point with electric field gradients on a coarser k-mesh as a check (16 atoms, 360 k-points, spin-polarised): 2.1 min on 16 vCPUs (Intel Xeon).", "r²SCAN single point (16 atoms, 360 k-points, spin-polarised): 57 s on 16 vCPUs (Intel Xeon).", "Together these used 79 vCPU-minutes."]}}